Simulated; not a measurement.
{"material": "amorphous Zr₆₄Y₃₆ oxide", "nominal_atomic_percent": {"O": 64.54, "Y": 12.77, "Zr": 22.7}, "how_its_cells_were_made": "The learned potential PET-MAD-S 1.6 cooled 6 melts of about 100 atoms (starting temperature 3800 to 4500 K) at 92 to 290 K/ps, with its pressure corrected to DFT's, to 45% of their starting temperature, and then to 300 K in a few ps. VASP, in r²SCAN+rVV10 without spin, then relaxed each glass's atoms and volume at 0 K. Springs kept the hot anions from pairing. So fast a quench leaves more disorder than a real glass has, and the composition may really crystallise or unmix.", "cell": "Number 3 of 6. One cell's values scatter about the glass's.", "atoms_in_the_cell": {"O": 67, "Y": 14, "Zr": 23}, "structure": {"method": "A learned potential's quench, last relaxed in r²SCAN+rVV10 by our DFT code.", "cubic_cell_side_angstrom": 11.056, "positions_angstrom": {"O": [[5.6, 10.5, 8.71], [10.04, 1.75, 0.09], [9.31, 2.51, 2.5], [6.43, 2.59, 4.77], [7.96, 8.3, 4.18], [0.77, 4.21, 7.84], [8.53, 8.26, 6.94], [3.45, 3.22, 1.82], [6.28, 3.27, 7.79], [5.17, 4.85, 5.79], [4.7, 1.52, 10.33], [1.82, 2.15, 10.81], [0.32, 3.76, 5.04], [4.32, 0.9, 5.14], [4.64, 1.24, 2.65], [4.94, 6.69, 10.12], [9.32, 5.63, 6.49], [7.32, 2.2, 10.81], [2.38, 11.04, 2.48], [5.13, 7.38, 4.34], [4.62, 8.41, 7.31], [2.6, 6.4, 4.76], [5.82, 9.13, 0.33], [0.51, 1.41, 8.11], [8.1, 9.82, 1.83], [3.34, 3.46, 4.67], [4.99, 6.56, 1.65], [10.34, 10.0, 7.94], [5.42, 4.13, 10.59], [0.1, 6.74, 4.92], [9.0, 3.24, 4.97], [6.31, 10.21, 5.84], [10.15, 1.02, 5.87], [5.92, 4.17, 2.21], [10.8, 4.65, 10.69], [10.33, 0.14, 2.54], [0.24, 10.53, 10.39], [2.71, 10.8, 7.85], [3.01, 9.53, 5.29], [1.02, 7.02, 10.91], [8.08, 0.66, 8.09], [2.68, 6.2, 7.7], [3.05, 8.56, 10.21], [1.29, 8.49, 7.05], [1.42, 1.15, 4.78], [10.42, 9.45, 5.21], [10.72, 6.89, 8.37], [9.47, 7.95, 10.26], [8.19, 0.13, 4.15], [2.46, 5.69, 2.07], [5.36, 9.92, 3.16], [6.74, 6.18, 7.54], [4.77, 1.38, 7.6], [9.2, 2.84, 8.77], [7.05, 8.2, 9.23], [2.61, 8.2, 2.26], [2.7, 5.12, 10.34], [6.92, 1.61, 2.21], [10.89, 5.39, 2.62], [3.4, 3.49, 7.57], [8.26, 4.57, 1.27], [7.71, 7.19, 1.07], [8.47, 10.86, 10.57], [8.07, 5.37, 9.95], [7.89, 5.29, 4.06], [10.63, 8.05, 2.4], [1.0, 2.37, 2.54]], "Y": [[4.36, 5.39, 3.56], [0.75, 8.75, 9.45], [7.32, 4.48, 6.24], [4.8, 5.03, 8.62], [10.33, 2.93, 6.99], [9.83, 6.43, 0.84], [1.51, 3.91, 1.05], [0.94, 10.82, 6.46], [6.5, 7.89, 5.95], [0.9, 0.64, 0.99], [2.09, 4.59, 6.14], [8.55, 10.55, 6.34], [6.39, 8.13, 2.59], [2.74, 1.72, 8.93]], "Zr": [[8.41, 6.85, 8.61], [5.16, 2.45, 1.01], [3.42, 9.66, 3.32], [10.59, 1.81, 4.03], [1.02, 5.52, 9.26], [8.6, 0.8, 1.37], [4.49, 10.59, 6.85], [9.96, 0.59, 9.2], [5.02, 8.77, 9.62], [2.87, 1.89, 3.43], [9.91, 5.13, 4.52], [10.45, 7.79, 6.49], [4.77, 2.79, 6.1], [6.44, 5.49, 0.56], [2.99, 7.68, 6.34], [3.19, 6.86, 0.37], [1.19, 6.9, 3.1], [8.97, 3.49, 10.61], [7.66, 3.46, 3.12], [6.38, 1.45, 9.0], [6.17, 0.57, 3.99], [7.87, 9.0, 10.93], [9.44, 9.41, 3.38]]}}, "density": {"method": "The volume that VASP's r²SCAN+rVV10 gave after the learned potential's quench.", "known_error": "It was 4% from the measured density (root mean square) in 45 oxide glasses and dense films.", "g_per_cm3": 5.42}, "thermal_conductivity": {"method": "Calculated by the harmonic theory of Allen and Feldman, in r²SCAN+rVV10 without spin, by our plane-wave PAW DFT code. That relaxed the cell's atoms again at its volume, to 0.003 eV/Å, and found its force constants by perturbation theory, at 500 eV and Γ. They were interpolated to 4×4×4 wavevectors, with the long-ranged forces of the Born charges. A mode's diffusivity sums its couplings to the others by the heat flux, and we gave that sum's delta function a Gaussian's standard deviation of 1.1 meV, which is four spacings of the lower half of the modes. The modes have Bose–Einstein statistics, and the structure is frozen at every temperature. Anharmonicity, the long free paths of sound waves, any electrons' heat and a film's interfaces are left out.", "known_error": "It usually reads low, and it failed its check on films. For about 55 bulk oxide glasses at room temperature, it gave a median 0.8 of the measured value, and 0.65 to 1.1 for eight in ten. About a quarter of those were measured as diffusivities, which we multiplied by our own heat capacities. For 19 oxide and nitride films the median was 0.8 too, but that range was 0.5 to 1.6, and it predicted the changes between one laboratory's films no better than assuming none. In–Zn and In–Ga–Zn oxides read 0.45 to 0.75, and no oxide of Hf or Zr could be checked. Other temperatures are nearly unchecked, and the cold values can be much lower still, as Si₃N₄'s was at 100 K.", "at_300_k_w_per_m_k": 1.0, "along_x_y_and_z_at_300_k_w_per_m_k": [1.02, 1.0, 0.986], "by_temperature_w_per_m_k": {"100 K": 0.493, "150 K": 0.699, "200 K": 0.842, "250 K": 0.938, "300 K": 1.0, "400 K": 1.08, "500 K": 1.13, "600 K": 1.15}}, "dielectric_response": {"method": "Perturbation theory in r²SCAN+rVV10 by our DFT code, on a shifted 2×2×2 mesh, with the ions' part from the harmonic modes at Γ. One soft mode can dominate that part in a cell.", "known_error": "These weren't themselves checked against measurements. In 356 oxide cells both constants were a median 2% above those of a method in VASP, whose static constant erred by about 25% against measured oxides. That one was 1.6 to 1.8 times too high for five of nine films with much La or Zr, and only 0.4 to 0.6 of the four highest measured constants, those of Nb₂O₅, SrTa₂O₆, LaLuO₃ and a bismuth borate.", "electronic_dielectric_constant": 4.43, "static_dielectric_constant": 22.8, "mean_born_charges_e": {"O": -2.53, "Y": 3.87, "Zr": 5.02}}, "notes_on_the_results": {"remarks": ["4 of the 6 melts showed Bragg peaks at first, and ended amorphous only when cooled again, faster."]}, "run_times": ["r²SCAN+rVV10 relaxation, perturbation theory with a field and Allen–Feldman sums in our DFT code (104 atoms): 610 s on 16 vCPUs (AMD EPYC)."]}